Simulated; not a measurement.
{"formula": "Cd4Al6MoO16", "space_group": "I-43m", "property": "Bader charges", "method": {"name": "r²SCAN, with Bader's analysis of the density", "program": "our DFT code", "known_error": "In our tests on over 100 crystals, our DFT code's and VASP's mean charges of an element differed by 0.01 e in the median, and by about 0.3 e at most, in perchlorates, where our DFT code's match a calculation with all the electrons."}, "notes": ["Sites are numbered by element in the order of the structure's list, and are given only where an element's atoms differ by 0.05 e or more.", "A Bader charge is not an oxidation state: in a salt it's usually smaller, and in an alloy it also counts how the atoms share the space.", "Our own script averages the atoms' charges, and gives any maximum of the density on a bond between two like atoms of a non-metal or metalloid to those atoms.", "The remaining notes are on the crystal's structure and ground state.", "In a wide-gap oxide of Ti, V, Nb, Ta, Mo or W, the gap in r²SCAN is typically 0 to 15% below the measured edge of absorption, by our tests."], "structure": {"cell": {"a": 9.209}, "sites": [["Cd", "8c", 0.2504, 0.2504, 0.2504], ["Al", "12d", 0.25, 0.5, 0], ["Mo", "2a", 0, 0, 0], ["O", "8c", 0.1105, 0.1105, 0.1105], ["O", "24g", 0.1444, 0.1444, 0.5658]], "relaxed_in": "r²SCAN", "starting_structure": "a calculated one from the Materials Cloud three-dimensional crystals database, as copied in the data set Massive Atomic Diversity"}, "values": {"mean_charges_e": {"Cd": 1.34, "Al": 2.57, "Mo": 2.71, "O": -1.47}, "charges_of_unlike_sites_e": {"O1": -1.07, "O2": -1.6}, "mean_basin_volumes_Å3": {"Cd": 17.3, "Al": 3.5, "Mo": 11.3, "O": 18.1}}, "ground_state": {"method": "r²SCAN", "program": "our DFT code", "energy_above_hull_meV_per_atom": 39, "magnetic_order": "none"}, "run_times": {"this_property": ["Our DFT code, r²SCAN single point with Bader charges (27 atoms, 5×5×5 k-mesh): 31 s on 4 vCPUs (AMD EPYC)."]}}